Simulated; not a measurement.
{"reaction": "[Mn(H₂O)₆]²⁺ + HPO₄²⁻ ⇌ [Mn(HPO₄)(H₂O)₅] + H₂O", "what": "Binding of HPO₄²⁻, to give Mn(II) with 1 × phosphate, at a net charge of 0", "ligand": {"name": "phosphate", "as_a_neutral_molecule": "H₃PO₄", "SMILES_without_its_movable_protons,_and_with_its_donors_numbered": "[O-:1]P([O-:2])([O-:3])=[O:4]"}, "about": "An equilibrium in water at 25 °C and infinite dilution, of the sort that decides what wet etches, cleans and polishes dissolve and keep in solution. A complex here has one central atom, and is given in its lowest form found, with whatever number of bound waters that has. Ions and ligands are crossed to fill series, so many of these species would really precipitate, polymerise or react further, or form too slowly to be seen, and none of that is considered.", "series": ["Binding of HPO₄²⁻, to give M(II) with 1 × phosphate, at a net charge of 0", "Binding of L, with a charge of −2, to give Mn(II) with 1 × L, at a net charge of 0", "Binding of HPO₄²⁻, to give Mn(II) with n × phosphate, at a net charge of +2 − 2n"], "method": {"solvent": "There are two models of the water, both inside a continuum. The fuller one gives each solute 12 explicit outer waters, beyond any that are bound to its centre. The other has no outer waters. The continuum has no hydrogen bonds, and hydrates small or highly charged ions too weakly, so without outer waters a reaction that neutralises charge is often too favourable by many powers of ten.", "structures": "The learned potential OrbMol-v2, with a cheap continuum and corrections from DFT, searched the number of bound waters, the donors, the protons' places, the shape and the conformation. The lowest forms were then relaxed in B3LYP-D4 by PySCF, in C-PCM water with SMD's radii, with def2-SVP on H to F, def2-TZVP on heavier atoms (less the main groups' f functions), and diffuse functions on N, chalcogens and halogens. They were ranked by their free energy in ωB97M-V, the main method, less 8 kJ/mol for each bound water, which is our estimate of its gain from outer waters. The lowest was given outer waters, as were any close second and any likely form with one or two more bound waters, which may last only among outer ones. The lowest of those was then taken, by that method and the potential's vibrations, or by DFT's own where those were in doubt. It's used in every method. The model with no outer waters uses the form from which that cluster was begun, which needn't be its own lowest. Except under its clusters, a species is described below as it is with no outer waters.", "outer_waters": "The learned potential searched about 250 arrangements of the outer waters on that form, and B3LYP-D4 relaxed the whole of the likeliest cluster in which the solute keeps its protons and ligands. Its vibrations are from one-sided differences of DFT's forces, less the potential's estimate of their anharmonic error. A solute X has the chemical potential of X(H₂O)₁₂, less that of (H₂O)₁₂ at a twelfth of the liquid's concentration. One minimum so stands for the liquid's many arrangements. Bound waters may come off as it relaxes, which leaves more than 12 outer ones, and those further ones are subtracted at water's own chemical potential. The solute's conformation isn't searched again among the waters, so it may keep an inner hydrogen bond that they would really open. A free ligand, or an ion with only water's ligands, usually has the mean of two or three independent searches. Any CCSD(T) value with outer waters is ωB97M-V's, plus what CCSD(T) changes in the reaction without them, in which each proton is for this counted as H₃O⁺ less H₂O. There is none if a species has another form among the waters.", "free_energies": "All methods share the terms for nuclear motion: a rigid rotor with B3LYP-D4's unscaled harmonic vibrations, from differences of its forces, with Grimme's free-rotor entropy for modes under about 100 cm⁻¹. Small imaginary wavenumbers, which waters' nearly free turns often give, count as real. The terms include the spin's multiplicity and the symmetry number, which for a complex and its clusters is that of its donors on the nearest ideal polyhedron, halved if it's chiral and its ligand isn't. A linear complex has the whole molecule's, if that is larger. Other forms, conformers and orbital degeneracy aren't counted. Solutes are at 1 mol/L, and water is the pure liquid.", "energies": "Final energies are single points by PySCF, in the def2-TZVPD basis with density fitting, in SMD's continuum of water at 25 °C, with SMD18's radii for Br and I and at least 2 Å for each metal. Elements past Kr have def2's scalar-relativistic core potentials, and there is no other relativity, no spin–orbit coupling and no counterpoise correction. The second continuum is C-PCM, with 1.2 times the van der Waals radii (1.32 Å for H, and at least 2.4 Å for metals) and no surface tensions. The values in a vacuum are on the same structures. There most ions with two or more negative charges don't bind their last electrons, which only the basis holds in. Open shells are unrestricted. Several fillings of the centre's open shell were tried where its levels lie close.", "water": "With outer waters, a water molecule's chemical potential is the step from (H₂O)₁₂ to (H₂O)₁₃, by the means of about 16 searches of each. Without them, it's that of one molecule in the continuum, at 55.34 mol/L.", "properties": "Charges, spins and Wiberg's bond orders are of ωB97M-V's orbitals in SMD, in intrinsic atomic orbitals that are built on the free atoms' Hartree–Fock orbitals. The frontier levels are that calculation's too, where the lowest empty one is often a diffuse state, and the dipole is about the centre of mass.", "tests": "Of 464 species that were searched again with twice the starts, 13 came out over 14 kJ/mol lower with outer waters, which is 2.5 powers of ten in a constant, and 13 as much higher. The largest fall was 25 kJ/mol. Of 925 searches of outer waters on ions that had several, 1 ended over 25 kJ/mol above their middle one, or the lower of two. Such a stray is left out, but wouldn't be noticed in a complex with a ligand, which nearly always has only one. In 189 reactions with no outer waters, ωB97M-V/def2-QZVPPD was 2.9 kJ/mol from the main method on average (4.2% of their free energies' mean size). In 189 reactions with no outer waters, ωB97M-V by Psi4 was 0.9 kJ/mol from the main method on average (1.3% of their free energies' mean size).", "runs": "The runs below include those on rival forms, whose warnings needn't apply to the forms that are used."}, "results": [{"model": "with 12 outer waters", "equation": "[Mn(H₂O)₆]²⁺ + HPO₄²⁻ ⇌ [Mn(HPO₄)(H₂O)₅] + H₂O", "known_error": "Against 553 binding constants that were measured, or follow from measured constants, ωB97M-V's values with 12 outer waters were 2.5 powers of ten off on average (50% of their mean size), with a mean error of +1.8. The other methods' average misses were: PBE0-D3(BJ) 3.3, r²SCAN-D4 2.9, CCSD(T) 2.5 (on 131). Between like-charged cases that differ only in the ion or the ligand, the 2741 changes were off by 67% of their measured mean size, and 92% of the 1754 of a power of ten or more had the right sign. Within one oxidation state, the 2708 changes were off by 67% of their measured mean size, and 92% of the 1736 of a power of ten or more had the right sign. The check of ωB97M-V, whose marks were 2 powers of ten, 50% and 85%, was missed. For the 270 with a ligand that we class, like this one, as binding by one donor, the mean error was +0.3, with a standard deviation of 1.9. For the 77 with this case's charges, the mean error was +2.1, with a standard deviation of 2.1. For the 22 with this ion, the mean error was +1.9, with a standard deviation of 3.3. For the 30 with this ligand, the mean error was −0.5, with a standard deviation of 2.0.", "scatter": "Independent searches of one solute's outer waters scatter by about 6 kJ/mol, which here is a standard deviation of about 1.4 in the value.", "log₁₀ K of binding": {"ωB97M-V": 3.9, "PBE0-D3(BJ)": 4.3, "r²SCAN-D4": 3.7}, "agreement": "The 3 methods agree in sign, and span 0.6, or 15% of ωB97M-V's value. They share the structures and the model of the water, whose errors aren't in that spread."}, {"model": "with no outer waters", "equation": "[Mn(H₂O)₆]²⁺ + HPO₄²⁻ ⇌ [Mn(HPO₄)(H₂O)₅] + H₂O", "known_error": "Against 553 binding constants that were measured, or follow from measured constants, ωB97M-V's values with no outer waters were 9.3 powers of ten off on average (185% of their mean size), with a mean error of +9.3. The other methods' average misses were: PBE0-D3(BJ) 10.0, r²SCAN-D4 10.1, LC-ωPBE-D3(BJ) 10.4, CCSD(T) 9.1 (on 188). Between like-charged cases that differ only in the ion or the ligand, the 2741 changes were off by 121% of their measured mean size, and 93% of the 1754 of a power of ten or more had the right sign. Within one oxidation state, the 2708 changes were off by 120% of their measured mean size, and 93% of the 1736 of a power of ten or more had the right sign. The check of ωB97M-V, whose marks were 2 powers of ten, 50% and 85%, was missed. For the 270 with a ligand that we class, like this one, as binding by one donor, the mean error was +6.9, with a standard deviation of 5.1. For the 77 with this case's charges, the mean error was +10.2, with a standard deviation of 3.4. For the 22 with this ion, the mean error was +7.7, with a standard deviation of 5.3. For the 30 with this ligand, the mean error was +6.5, with a standard deviation of 3.8.", "log₁₀ K of binding": {"ωB97M-V": 11.7, "PBE0-D3(BJ)": 12.6, "r²SCAN-D4": 13.2, "LC-ωPBE-D3(BJ)": 11.9}, "agreement": "The 4 methods agree in sign, and span 1.5, or 13% of ωB97M-V's value. They share the structures and the model of the water, whose errors aren't in that spread.", "in_another_continuum": {"ωB97M-V in C-PCM": 19.6}}], "free_energy's_parts_kJ_per_mol": {"ωB97M-V energy in a vacuum": -1643.7, "ωB97M-V SMD solvation": 1545.5, "B3LYP-D4 nuclear motion, with spin and symmetry": 31.4, "total with no outer waters": -66.9, "ωB97M-V change to the model with outer waters": 44.9, "total with 12 outer waters": -22.0}, "species": [{"species": "[Mn(H₂O)₆]²⁺", "spin": "sextet", "spins_tried": ["sextet"], "ωB97M-V_⟨S²⟩": 8.752, "coordination_number": 6, "shape": "octahedral", "bonds_to_the_centre": [{"donor": "H₂O", "B3LYP-D4_lengths_Å": [2.21, 2.212, 2.213, 2.213, 2.215, 2.215], "ωB97M-V_bond_orders": [0.15, 0.15, 0.15, 0.15, 0.15, 0.15]}], "ωB97M-V_charges_e": {"Mn": 1.48, "H₂O, on average": 0.09}, "ωB97M-V_spin_on_the_centre": 4.81, "most_positive_proton": {"on": "O", "ωB97M-V_charge_e": 0.435, "B3LYP-D4_bond_length_Å": 0.971}, "ωB97M-V_levels_eV": {"highest filled": -10.016, "lowest empty": 0.285}, "ωB97M-V_dipole_D": 3.4, "ωB97M-V_SMD_solvation_energy_kJ_per_mol": -900.8, "B3LYP-D4_zero_point_energy_kJ_per_mol": 376.2, "symmetry_number": 24, "searched": {"relaxations by the learned potential": 264, "constitutions ranked by DFT": 10, "forms that DFT began to relax": 6}, "other_forms": [{"form": "[Mn(H₂O)₇]²⁺", "spin": "sextet", "shape": "capped trigonal prismatic", "donors": {"H₂O": 7}, "free_energy_above_it_with_no_outer_waters_kJ_per_mol": {"ωB97M-V": 15.7, "PBE0-D3(BJ)": 20.6, "r²SCAN-D4": 13.2, "LC-ωPBE-D3(BJ)": 22.6}}, {"form": "[Mn(H₂O)₅]²⁺", "spin": "sextet", "shape": "trigonal bipyramidal", "donors": {"H₂O": 5}, "free_energy_above_it_with_no_outer_waters_kJ_per_mol": {"ωB97M-V": 18.7, "PBE0-D3(BJ)": 15.2, "r²SCAN-D4": 19.7, "LC-ωPBE-D3(BJ)": 13.6}}], "forms_compared_with_outer_waters": {"about": "Each is from its own search, and as DFT left it. Their free energies are by ωB97M-V and the learned potential's vibrations, and are unsure by about 10 kJ/mol. ", "forms": [{"form": "[Mn(H₂O)₆]²⁺", "spin": "sextet", "shape": "octahedral", "donors": {"H₂O": 6}, "free_energy_kJ_per_mol": 0}, {"form": "[Mn(H₂O)₇]²⁺", "spin": "sextet", "shape": "capped trigonal prismatic", "donors": {"H₂O": 7}, "free_energy_kJ_per_mol": 14}]}, "its_clusters_with_outer_waters": [{"hydrogen_bonds_given_to_the_outer_waters": 12, "hydrogen_bonds_taken_from_them": 3, "ωB97M-V_charge_on_them_e": 0.6, "B3LYP-D4_bonds_to_the_centre_Å": {"H₂O": [2.188, 2.193, 2.224, 2.242, 2.256, 2.274]}, "ωB97M-V_chemical_potential_less_that_with_no_outer_waters_kJ_per_mol": -12.7}, {"hydrogen_bonds_given_to_the_outer_waters": 12, "hydrogen_bonds_taken_from_them": 4, "ωB97M-V_charge_on_them_e": 0.56, "B3LYP-D4_bonds_to_the_centre_Å": {"H₂O": [2.191, 2.219, 2.229, 2.239, 2.254, 2.256]}, "ωB97M-V_chemical_potential_less_that_with_no_outer_waters_kJ_per_mol": -19.8}]}, {"species": "HPO₄²⁻", "spin": "singlet", "the_ligands'_movable_protons_are_on": {"phosphoryl O": 1}, "most_positive_proton": {"on": "O", "ωB97M-V_charge_e": 0.405, "B3LYP-D4_bond_length_Å": 0.97}, "ωB97M-V_most_negative_donor's_charge_e": -1.22, "ωB97M-V_levels_eV": {"highest filled": -8.876, "lowest empty": 1.12}, "ωB97M-V_dipole_D": 5.08, "ωB97M-V_SMD_solvation_energy_kJ_per_mol": -1017.7, "B3LYP-D4_zero_point_energy_kJ_per_mol": 65.9, "symmetry_number": 1, "searched": {"relaxations by the learned potential": 176, "constitutions ranked by DFT": 1, "forms that DFT began to relax": 3}, "its_clusters_with_outer_waters": [{"hydrogen_bonds_given_to_the_outer_waters": 1, "hydrogen_bonds_taken_from_them": 10, "ωB97M-V_charge_on_them_e": -0.66, "ωB97M-V_chemical_potential_less_that_with_no_outer_waters_kJ_per_mol": -61.8}, {"hydrogen_bonds_given_to_the_outer_waters": 1, "hydrogen_bonds_taken_from_them": 8, "ωB97M-V_charge_on_them_e": -0.56, "ωB97M-V_chemical_potential_less_that_with_no_outer_waters_kJ_per_mol": -60.8}, {"hydrogen_bonds_given_to_the_outer_waters": 1, "hydrogen_bonds_taken_from_them": 10, "ωB97M-V_charge_on_them_e": -0.68, "ωB97M-V_chemical_potential_less_that_with_no_outer_waters_kJ_per_mol": -68.3}]}, {"species": "[Mn(HPO₄)(H₂O)₅]", "spin": "sextet", "spins_tried": ["sextet"], "ωB97M-V_⟨S²⟩": 8.752, "coordination_number": 6, "shape": "octahedral", "opposite_each_other": ["H₂O and H₂O", "H₂O and H₂O", "H₂O and phosphoryl O of HPO₄"], "bonds_to_the_centre": [{"donor": "phosphoryl O of HPO₄", "B3LYP-D4_lengths_Å": [2.086], "ωB97M-V_bond_orders": [0.23]}, {"donor": "H₂O", "B3LYP-D4_lengths_Å": [2.229, 2.238, 2.242, 2.248, 2.262], "ωB97M-V_bond_orders": [0.15, 0.14, 0.14, 0.14, 0.14]}], "ωB97M-V_charges_e": {"Mn": 1.45, "HPO₄": -1.68, "H₂O, on average": 0.05}, "ωB97M-V_spin_on_the_centre": 4.8, "the_ligands'_movable_protons_are_on": {"phosphoryl O": 1}, "most_positive_proton": {"on": "O", "ωB97M-V_charge_e": 0.432, "B3LYP-D4_bond_length_Å": 0.971}, "ωB97M-V_levels_eV": {"highest filled": -8.957, "lowest empty": 0.503}, "ωB97M-V_dipole_D": 25.02, "ωB97M-V_SMD_solvation_energy_kJ_per_mol": -342.2, "B3LYP-D4_zero_point_energy_kJ_per_mol": 389.3, "symmetry_number": 4, "searched": {"relaxations by the learned potential": 660, "constitutions ranked by DFT": 80, "forms that DFT began to relax": 16}, "other_forms": [{"form": "[Mn(HPO₄)(H₂O)₄]", "spin": "sextet", "shape": "octahedral", "donors": {"phosphoryl O of HPO₄": 2, "H₂O": 4}, "the_ligands'_movable_protons_are_on": {"phosphoryl O": 1}, "free_energy_above_it_with_no_outer_waters_kJ_per_mol": {"ωB97M-V": 5.8, "PBE0-D3(BJ)": 9.1, "r²SCAN-D4": 10.6, "LC-ωPBE-D3(BJ)": 4.5}}, {"form": "[Mn(HPO₄)(H₂O)₄]", "spin": "sextet", "shape": "trigonal bipyramidal", "donors": {"phosphoryl O of HPO₄": 1, "H₂O": 4}, "the_ligands'_movable_protons_are_on": {"phosphoryl O": 1}, "free_energy_above_it_with_no_outer_waters_kJ_per_mol": {"ωB97M-V": 10.2, "PBE0-D3(BJ)": 5.4, "r²SCAN-D4": 8.7, "LC-ωPBE-D3(BJ)": 4.4}}], "B3LYP-D4_harmonic_wavenumbers_cm⁻¹": "61i 48 52 59 84 92 94 101 104 108 121 132 142 177 194 216 241 267 272 290 295 298 325 326 346 363 372 388 408 460 476 483 485 509 514 532 575 717 793 954 978 1005 1050 1143 1576 1578 1580 1587 1597 2939 3451 3753 3754 3756 3766 3808 3810 3829 3830 3832", "B3LYP-D4_atoms_Å": "Mn 0.000 0.000 0.000; O 0.627 1.863 0.698; P 1.885 2.635 0.249; O 2.054 2.583 -1.263; O 2.009 3.990 0.892; O 3.159 1.708 0.785; O 0.584 0.583 -2.071; O -0.728 -0.612 2.026; O 2.060 -0.818 0.454; O -0.537 -2.079 -0.644; O -2.103 0.568 -0.553; H -0.867 -2.174 -1.552; H 1.202 1.363 -1.890; H -1.568 -1.094 2.080; H -2.670 0.845 0.185; H 2.477 -1.339 -0.250; H 0.162 -2.748 -0.556; H 3.313 1.813 1.738; H 1.108 -0.069 -2.560; H -2.173 1.281 -1.208; H 2.634 -0.026 0.574; H -0.800 0.102 2.680", "its_clusters_with_outer_waters": [{"hydrogen_bonds_given_to_the_outer_waters": 9, "hydrogen_bonds_taken_from_them": 6, "ωB97M-V_charge_on_them_e": 0.15, "B3LYP-D4_bonds_to_the_centre_Å": {"phosphoryl O of HPO₄": [2.128], "H₂O": [2.23, 2.235, 2.244, 2.245, 2.252]}, "ωB97M-V_chemical_potential_less_that_with_no_outer_waters_kJ_per_mol": -44.1}], "the_first_cluster's_B3LYP-D4_atoms_Å": "Mn 0.000 0.000 0.000; O 0.452 1.932 0.768; P 1.640 2.846 0.406; O 1.787 2.982 -1.102; O 1.574 4.159 1.171; O 2.980 2.056 0.880; O 0.472 0.794 -2.035; O -0.491 -0.773 2.033; O 2.133 -0.584 0.388; O -0.327 -2.021 -0.938; O -2.149 0.580 -0.286; H -1.297 -2.132 -1.064; H 1.067 1.570 -1.876; H -1.234 -1.419 2.075; H -2.562 0.939 0.544; H 2.651 -1.055 -0.314; H -0.076 -2.747 -0.307; H 3.070 2.016 1.877; H 0.943 0.141 -2.591; H -2.266 1.290 -0.975; H 2.615 0.252 0.560; H -0.689 -0.047 2.657; O -2.344 -2.763 1.762; H -3.048 -3.042 2.365; H -2.778 -2.540 0.903; O -0.336 4.201 -2.256; H 0.469 3.776 -1.855; H -0.082 4.422 -3.164; O 1.284 -1.656 -3.115; H 1.053 -2.117 -3.935; H 0.627 -1.942 -2.435; O 3.158 1.996 3.549; H 2.445 2.639 3.788; H 2.856 1.142 3.893; O 3.526 -1.843 -1.589; H 3.727 -2.766 -1.376; H 2.791 -1.882 -2.249; O 1.147 3.841 3.816; H 1.326 4.666 4.292; H 1.255 4.052 2.848; O -2.484 2.524 -2.121; H -2.597 2.137 -3.002; H -1.689 3.113 -2.199; O -3.208 1.597 1.996; H -3.720 0.938 2.489; H -2.386 1.739 2.529; O -0.743 1.826 3.120; H -0.322 2.491 3.695; H -0.267 1.942 2.250; O 0.027 -3.954 0.932; H 0.729 -3.733 1.563; H -0.806 -3.664 1.368; O -3.062 -1.914 -0.738; H -3.829 -2.038 -1.316; H -2.917 -0.938 -0.651; O 3.924 5.346 1.868; H 4.495 4.619 2.157; H 3.082 4.902 1.594"}], "run_times": ["a search by a learned potential (OrbMol-v2, with a cheap continuum), with single points by B3LYP-D4 in C-PCM water in PySCF, 3 runs (3 to 22 atoms): 18 to 195 s each on 8 vCPUs (AMD EPYC).", "relaxation of the likeliest forms by B3LYP-D4 in C-PCM water, in PySCF, 3 runs (19 to 22 atoms): 219 to 803 s each on 8 vCPUs (AMD EPYC).", "a search by a learned potential (OrbMol-v2, with a cheap continuum), with single points and forces by B3LYP-D4 in C-PCM water in PySCF (22 atoms): 303 s on 8 vCPUs (AMD EPYC).", "relaxation of the likeliest forms by B3LYP-D4 in C-PCM water, in PySCF, 2 runs (3 to 6 atoms): 17 to 89 s each on 4 vCPUs (AMD EPYC, Intel Xeon).", "vibrations by B3LYP-D4 in C-PCM water, in PySCF, 2 runs (3 to 6 atoms): 5 to 32 s each on 4 vCPUs (AMD EPYC).", "def2-TZVPD single points in PySCF, in four functionals in SMD water, and in ωB97M-V also in C-PCM and a vacuum, 13 runs (3 to 22 atoms): 11 to 1,148 s each on 4 vCPUs (AMD EPYC, Intel Xeon).", "vibrations by B3LYP-D4 in C-PCM water, in PySCF, 6 runs (16 to 22 atoms): 174 to 756 s each on 16 vCPUs (AMD EPYC).", "a search of outer waters by a learned potential (OrbMol-v2, with a cheap continuum), 8 runs (42 to 58 atoms): 477 to 1,579 s each on 32 vCPUs (AMD EPYC, Intel Xeon).", "relaxation with outer waters by B3LYP-D4 in C-PCM water, in PySCF, 7 runs (42 to 58 atoms): 444 to 1,452 s each on 16 vCPUs (AMD EPYC, Intel Xeon).", "def2-TZVPD single points in PySCF, in three functionals in SMD water, 5 runs (42 to 55 atoms): 458 to 1,376 s each on 16 vCPUs (AMD EPYC, Intel Xeon).", "def2-TZVPD single points in PySCF, in three functionals in SMD water, 3 runs (58 atoms): 956 to 1,212 s each on 32 vCPUs (AMD EPYC, Intel Xeon).", "vibrations with outer waters by B3LYP-D4 in C-PCM water, in PySCF, 13 runs (42 to 58 atoms): 1,220 to 2,791 s each on 32 vCPUs (AMD EPYC, Intel Xeon).", "a search by a learned potential (OrbMol-v2, with a cheap continuum), with single points by B3LYP-D4 in C-PCM water in PySCF (22 atoms): 460 s on 16 vCPUs (AMD EPYC).", "relaxation of the likeliest forms by B3LYP-D4 in C-PCM water, in PySCF, 3 runs (22 atoms): 512 to 982 s each on 16 vCPUs (AMD EPYC, Intel Xeon).", "a search by a learned potential (OrbMol-v2, with a cheap continuum), with single points and forces by B3LYP-D4 in C-PCM water in PySCF, 2 runs (22 atoms): 446 to 565 s each on 16 vCPUs (AMD EPYC).", "relaxation with outer waters by B3LYP-D4 in C-PCM water, in PySCF (58 atoms): 1,273 s on 32 vCPUs (Intel Xeon)."]}